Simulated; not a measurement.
{"formula": "TbN", "space_group": "Fm-3m", "property": "the elastic constants, and the bulk, shear and Young's moduli", "method": {"name": "small strains, starting from the crystal as relaxed in vdW-DF3-opt2", "program": "VASP 6.6.1", "run_in": "vdW-DF3-opt2", "as_run": ["VASP strained the relaxed crystal, in vdW-DF3-opt2."], "in_general": "The cell is strained slightly along each independent direction, its atoms are relaxed, and the elastic constants are read from the stresses, in the ground state's own method and magnetic order. The moduli are Hill's means for a dense polycrystal at 0 K. They say how a perfect crystal gives at first, and nothing of when it yields or breaks. Our DFT code, VASP or ABINIT gives the forces and stresses, and our own scripts fit the constants to them. Outside our DFT code they also relax the atoms, and they correct VASP's stress for its cutoff.", "caveats": ["Our PAW files hold the 4f electrons of Tb in the core, as those of a trivalent ion, so its 4f moments and levels are left out unless a method treats that shell by name."]}, "notes": ["VASP strained the relaxed crystal, in vdW-DF3-opt2."], "structure": {"cell": {"a": 4.911}, "sites": [["Tb", "4a", 0, 0, 0], ["N", "4b", 0.5, 0.5, 0.5]], "relaxed_in": "vdW-DF3-opt2", "starting_structure": "a measured one from the Crystallography Open Database"}, "values": {"bulk_modulus_in_GPa": 170, "shear_modulus_in_GPa": 128, "Young's_modulus_in_GPa": 307}, "notes_on_the_results": {"notes": ["Elastic constants in GPa (atoms relaxed under strains of about 2%): C₁₁ = 361, C₁₂ = 75.2, C₄₄ = 119.", "A polycrystal, by Hill's mean: bulk modulus 170 GPa, shear modulus 128 GPa, Young's modulus 307 GPa, Poisson's ratio 0.20."]}, "run_times": {"this_calculation": ["The learned potential PET-OMat, finite-difference Hessian to precondition DFT's relaxation, 2 runs (2 atoms): 1 s each on 4 vCPUs (Intel Xeon).", "VASP, vdW-DF3-opt2 relaxation in a fixed cell for the elastic constants, 2 runs (2 atoms, 24×24×24 k-mesh, 1 step): 82 s each on 16 vCPUs.", "Together these used 44 vCPU-minutes."]}}